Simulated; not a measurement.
{"step": "HI* → H* + I*", "covered_by": "PhEt*, 2 in the cell, or 1.3 a nm²", "abbreviations": {"PhEt": "ethylbenzene, C8H10"}, "face": "Ru(0001)", "about": "Part of a network of reactions for the thermal atomic layer deposition of Ru on itself. The slab was cut from the crystal at rev-vdW-DF2's lattice (a = 2.711, c = 4.276 Å), and is 6.4 Å thick, with its lowest 50% of atoms held. In rev-vdW-DF2's tests of this slab with Cl, CO and an adatom, a finer k-mesh than the energies' moved an energy of adsorption by up to 0.01 eV (0.5%), a wider cell (where the site was the same) by 0.01 eV (0.6%), and more held layers by 0.07 eV (3.3%), where the percentages are of those energies' mean size.", "method": "Plane-wave PAW DFT in our DFT code. rev-vdW-DF2 made the structures and vibrations, from starts that learned potentials proposed, and r²SCAN+rVV10, optB88-vdW and RPBE are single points on those structures. optB88-vdW is close kin to rev-vdW-DF2, so their agreement shows little. RPBE has no dispersion, so it binds large fragments too weakly, to the slab and to each other. A star marks what is adsorbed. Energies are electronic, with no zero-point energy unless they say so. PET-MAD ran with D3 dispersion. The slab is Ru100, with its lowest 50 atoms held, in a cell of 1.59 nm² by 25 Å, with a dipole correction. Its k-mesh is 2×2 shifted for structures and 3×3 shifted for energies, which are extrapolated from a Gaussian smearing of 0.2 eV. Each energy had a search for lower electronic states. rev-vdW-DF2's also tested for a magnet, and the other methods have spin only where it found one. In a bond or a structure the slab's atoms are marked (s) and the layer's (l), and z is from the slab's highest atom under the layer alone. Atoms count as bonded within 1.22 times the sum of their covalent radii plus 0.1 Å, and hollows of different stacking aren't told apart. Wavenumbers are with the slab held still, so by the reduced mass the stretch of a bond to one of its atoms is too low, by up to about half where that atom is much the lighter. The layer is held still too, so the stretch of a heavy atom's bond to one of its light atoms can be several times too low. The layer's copies are spectators, and whatever the equation names is added to them. Every structure has that same count, which stay whole on the slab but are arranged anew, and its energy is taken against the layer alone, as its own search arranged it, which needn't be the lowest way. What is added can squeeze the spectators into the rest of a small cell, which can cost more than on a wide face at this coverage. Only a metal atom that is added, bare or in a complex, may bond to spectators, and not if one of its ligands is their like. Any other bond to one counts as another species, and so as another step. Whether such a layer would form, or last at a process's temperature, isn't tested here. Each reactant and product is at its lowest found, in a cell of its own with the whole layer.", "the_layer_alone_in_rev-vdW-DF2": {"copies_by_their_bonds": {"C to 1 Ru (×5)": 2}}, "search": "The learned potential PET-MAD began 18 scans and 40 guesses with the bonds half made, tried tops in 112 further arrangements of the spectators, and refined the lowest. DFT tried 3 of its lowest paths, and a lower one may exist. Moves between sites, of the spectators too, are taken to be faster than the step.", "known_errors": ["Against 15 barriers of small molecules on Ru, Rh, Ir and NiAl, derived from measurements (three are those of functionals that match molecular beams, one of them RPBE), the mean absolute error was 0.41 eV (46% of the mean size) in rev-vdW-DF2, 0.50 (55%) in r²SCAN+rVV10, 0.35 (39%) in optB88-vdW and 0.16 (18%) in RPBE. On average rev-vdW-DF2 put the 7 from the gas 0.56 eV (77%) too low, the 5 splittings on the surface 0.29 eV (31%) too low and the 3 recombinations 0.28 eV (22%) too high. In rev-vdW-DF2, 29 differences between them of over 0.2 eV (0.87 on average) were 58% off, and 86% had the right sign. So rev-vdW-DF2 missed our pass mark (0.2 eV and 25%, with differences under 50% off and 85% right in sign). RPBE met it. Trends between faces are barely tested. No measured case had a halogen, a precursor or a large ligand, or was on Mo or a silicide.", "That check is of clean faces. Among spectators only two values were checked, water's binding among O on Ru and CO's barrier to burning among O on Rh (with 0.44 of a layer, against the measured 0.5), and the mean absolute error was 0.18 eV (20% of the mean size) in rev-vdW-DF2, 0.33 (37%) in r²SCAN+rVV10, 0.18 (21%) in optB88-vdW and 0.27 (30%) in RPBE. These are too few for a pass.", "A lower arrangement may exist. A fragment that is no step's reactant has seldom had such a start.", "Of 161 random states and tops on covered faces, a search twice as long from another seed found one lower by over 0.1 eV for 29 (18%), by 1.12 eV at most, and only a higher one for 25. It found one for 1 of the 2 that had none.", "In 14 random cases with no spin in the narrower cells, VASP's r²SCAN+rVV10 gave the saddles' heights over their two ends within 0.008 eV of this program's on average (1.0% of their mean size), and 0.04 eV at worst."], "outcome": "The top is a saddle that was converged on DFT's forces, with a negative curvature along its mode. DFT relaxations from its two sides gave the structures before and after it. Those could stop at 0.05 eV/Å, so either may be a shelf and no true minimum.", "top_above_the_reactants_eV": {"covered": {"rev-vdW-DF2": 0.18, "r²SCAN+rVV10": 0.2, "optB88-vdW": 0.19, "RPBE": 0.22, "range": "0.04 eV, 20% of their mean size (0.02 eV without RPBE)"}}, "top_above_the_free_molecule_eV": {"covered": {"rev-vdW-DF2": -0.61, "r²SCAN+rVV10": -0.7, "optB88-vdW": -0.57, "RPBE": 0.21, "range": "0.91 eV, 174% of their mean size (0.13 eV without RPBE)", "signs": "differ, but only by RPBE's"}}, "top_above_the_products_eV": {"covered": {"rev-vdW-DF2": 2.4, "r²SCAN+rVV10": 2.64, "optB88-vdW": 2.36, "RPBE": 2.4, "range": "0.28 eV, 11% of their mean size (0.28 eV without RPBE)"}}, "reaction_energy_eV": {"covered": {"rev-vdW-DF2": -2.21, "r²SCAN+rVV10": -2.45, "optB88-vdW": -2.17, "RPBE": -2.19, "range": "0.28 eV, 12% of their mean size (0.28 eV without RPBE)", "signs": "agree"}, "clean": {"rev-vdW-DF2": -2.42, "r²SCAN+rVV10": -2.64, "optB88-vdW": -2.32, "RPBE": -2.24}}, "rates": {"about": "By transition-state theory, at kT/h over the highest in free energy of the top and the two sides, with no tunnelling, diffusion or count of equivalent paths. Where two fragments meet, a constant is per site, and is to be multiplied by both coverages. The adsorbate's atoms vibrate harmonically on a rigid slab, with imaginary modes and those under 50 cm⁻¹ raised to that, which understates the entropy of what is loosely bound. They leave out the layer's own vibrations and the entropy of its arrangements.", "°C": [200, 300, 400], "forward": {"rev-vdW-DF2_zero_point_change_to_the_top_eV": -0.03, "rev-vdW-DF2_prefactor_over_the_top_at_300_°C_per_s": "5.4e+12", "log10_rate_constant_per_s": {"rev-vdW-DF2": [11.0, 11.4, 11.6], "r²SCAN+rVV10": [10.9, 11.2, 11.5], "optB88-vdW": [11.0, 11.3, 11.5], "RPBE": [10.6, 11.0, 11.3], "range": [0.4, 0.4, 0.3], "range_without_RPBE": [0.1, 0.2, 0.1]}}, "backward": {"rev-vdW-DF2_zero_point_change_to_the_top_eV": -0.07, "rev-vdW-DF2_prefactor_over_the_top_at_300_°C_per_s": "1.8e+13", "log10_rate_constant_per_s": {"rev-vdW-DF2": [-11.6, -7.2, -4.1], "r²SCAN+rVV10": [-14.2, -9.4, -5.9], "optB88-vdW": [-11.2, -6.9, -3.8], "RPBE": [-11.7, -7.3, -4.2], "range": [3.0, 2.5, 2.1], "range_without_RPBE": [3.0, 2.5, 2.1]}}, "from_the_gas": {"about": "Of an ideal gas that is trapped at every collision, and then either leaves or takes this step, on 15 sites a nm². It assumes a free way to where the path begins, which may be a ready hole in the layer, so the real chance may be orders of magnitude lower.", "collisions_per_site_and_s_at_10_Pa": [7100.0, 6500.0, 6000.0], "log10_chance_per_collision_if_the_way_in_is_free": {"rev-vdW-DF2": [0.0, 0.0, 0.0], "r²SCAN+rVV10": [0.0, 0.0, 0.0], "optB88-vdW": [0.0, 0.0, 0.0], "RPBE": [-4.4, -4.0, -3.7], "range": [4.4, 4.0, 3.7], "range_without_RPBE": [0.0, 0.0, 0.0]}}}, "in_rev-vdW-DF2": {"apart": {"HI*": "I to 3 Ru", "H*": "H to 3 Ru", "I*": "I to 3 Ru"}, "along_the_path": {"before": {"eV_against_the_top_on_the_structures_mesh": -0.1, "parting_I1–H2_Å": 1.76, "bonded": "I to 3 Ru"}, "top": {"eV_against_the_top_on_the_structures_mesh": 0.0, "parting_I1–H2_Å": 1.8, "bonded": "I to 3 Ru"}, "after": {"eV_against_the_top_on_the_structures_mesh": -2.36, "parting_I1–H2_Å": 4.31, "bonded": "I to 3 Ru; H to 3 Ru"}}, "at_the_top": {"bonds_to_the_slab_Å": {"I1–Ru(s)": [2.68, 2.69, 3.08]}, "own_bonds_Å": {"I1–H2": 1.8}, "bader_charge_e": -0.03, "bader_charges_e": {"I1": 0.11, "H2": -0.13}, "work_function_eV": {"the_layer_alone": 3.92, "with_it": 3.78}, "wavenumbers_cm-1": "538i 43 69 116 382 1141", "to_the_nearest_spectators_Å": ["H2–H(l) 1.89", "I1–H(l) 4.26"], "structure_Å": "I1 0.00 0.00 2.23; H2 1.64 0.67 2.55; Ru(s) -1.81 -1.02 -0.05; Ru(s) 0.94 -1.02 -0.06; Ru(s) -0.42 1.37 -0.05; H(l) 2.37 2.40 2.79; H(l) 4.00 -1.43 2.53"}}, "notes": ["Some of the clean face's values are from a cell of another width.", "The clean face's top is no saddle."], "doubts": ["The barrier to getting through the layer from the gas has no estimate here, and may be what limits this step.", "Some of these results are doubtful; see the notes after them."], "notes_on_the_results": {"doubts": ["In rev-vdW-DF2 2 of 3 starts of HI* on the clean face didn't stay as they were. The lowest of those became H* + I*, 2.30 eV below the given state, which may be short-lived."]}, "run_times": ["a search for a fragment's layers with the learned potential PET-MAD (208 atoms): 3,954 s on 16 vCPUs (AMD EPYC).", "anneals by molecular dynamics, and relaxations with a learned potential, and not DFT (136 atoms): 114 s on one shared H100.", "relaxations with a learned potential, and not DFT (136 atoms): 2 s on one shared H100.", "rev-vdW-DF2 relaxation of a slab in our DFT code, 4 runs (136 atoms): 252 to 344 s each on 16 vCPUs (AMD EPYC).", "rev-vdW-DF2 single point on a slab in our DFT code, with a search for lower electronic states, 3 runs (136 to 138 atoms): 80 to 3,011 s each on 16 vCPUs (AMD EPYC, Intel Xeon).", "a search for a fragment's poses with the learned potential PET-MAD (102 atoms): 327 s on 16 vCPUs (Intel Xeon).", "a search for a step's saddles with the learned potential PET-MAD, 2 runs (102 to 138 atoms): 1,459 to 2,300 s each on 16 vCPUs (AMD EPYC, Intel Xeon).", "a search for a fragment's poses among spectators with the learned potential PET-MAD (138 atoms): 938 s on 16 vCPUs (Intel Xeon).", "rev-vdW-DF2 search for a saddle and its ends in our DFT code, with the learned potential PET-MAD choosing the steps (138 atoms): 4,965 s on 16 vCPUs (Intel Xeon).", "r²SCAN+rVV10 single point on a slab in our DFT code, with a search for lower electronic states, 2 runs (136 to 138 atoms): 437 to 1,510 s each on 16 vCPUs (AMD EPYC, Intel Xeon).", "optB88-vdW single point on a slab in our DFT code, with a search for lower electronic states, 2 runs (136 to 138 atoms): 120 to 295 s each on 16 vCPUs (AMD EPYC, Intel Xeon).", "RPBE single point on a slab in our DFT code, with a search for lower electronic states, 2 runs (136 to 138 atoms): 109 to 129 s each on 16 vCPUs (AMD EPYC, Intel Xeon).", "rev-vdW-DF2 force constants of an adsorbate by finite differences in our DFT code (138 atoms): 412 s on 16 vCPUs (AMD EPYC)."]}